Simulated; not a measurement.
{"material": "amorphous Al₈₂Y₁₈ oxide", "nominal_atomic_percent": {"Al": 32.8, "O": 60.0, "Y": 7.2}, "how_its_cells_were_made": "The learned potential PET-MAD-S 1.6 cooled 6 melts of about 100 atoms (starting temperature 3000 to 3600 K) at 66 to 79 K/ps, with its pressure corrected to DFT's, to 45% of their starting temperature, and then to 300 K in a few ps. VASP, in r²SCAN+rVV10 without spin, then relaxed each glass's atoms and volume at 0 K. Springs kept the hot anions from pairing. So fast a quench leaves more disorder than a real glass has, and the composition may really crystallise or unmix.", "cell": "Number 4 of 6. One cell's values scatter about the glass's.", "atoms_in_the_cell": {"Al": 32, "O": 60, "Y": 8}, "structure": {"method": "A learned potential's quench, last relaxed in r²SCAN+rVV10 by our DFT code.", "cubic_cell_side_angstrom": 10.584, "positions_angstrom": {"Al": [[6.47, 0.78, 9.17], [3.37, 0.83, 8.41], [4.51, 7.29, 7.62], [2.3, 0.68, 6.02], [1.28, 0.32, 3.61], [8.84, 9.59, 8.33], [3.23, 7.74, 0.08], [1.99, 6.01, 6.53], [10.1, 6.63, 1.6], [9.5, 10.41, 5.29], [9.29, 6.51, 4.1], [6.18, 3.45, 5.52], [2.6, 5.2, 2.09], [8.26, 6.69, 9.66], [1.55, 7.64, 3.9], [6.67, 2.28, 1.04], [2.45, 0.29, 0.84], [3.16, 5.23, 9.41], [3.72, 2.8, 0.29], [10.56, 9.21, 0.09], [6.66, 8.1, 3.42], [8.58, 2.13, 7.3], [3.98, 9.63, 3.81], [8.68, 3.88, 2.28], [7.75, 1.51, 3.75], [9.77, 5.27, 7.24], [2.96, 3.57, 6.54], [5.21, 9.42, 1.06], [0.68, 6.32, 9.64], [9.68, 0.97, 1.5], [0.78, 3.9, 0.69], [7.86, 9.26, 0.5]], "O": [[2.25, 9.24, 3.57], [8.01, 7.65, 4.47], [5.88, 6.59, 3.1], [9.7, 3.53, 7.45], [6.84, 2.33, 9.87], [2.55, 10.15, 7.48], [2.93, 4.86, 7.7], [4.43, 4.03, 9.82], [8.95, 5.59, 2.6], [8.38, 5.96, 8.03], [10.12, 0.48, 3.26], [4.38, 3.54, 5.52], [9.73, 6.01, 10.4], [1.26, 7.73, 0.02], [9.55, 5.47, 5.51], [4.93, 7.73, 0.66], [9.58, 1.42, 6.08], [7.93, 0.55, 8.1], [9.22, 9.16, 6.64], [7.85, 1.33, 1.99], [6.54, 5.13, 5.29], [4.71, 10.37, 2.45], [6.31, 10.23, 10.48], [2.98, 1.41, 10.05], [0.56, 6.34, 7.83], [9.03, 10.53, 0.17], [2.38, 3.42, 1.24], [2.42, 1.02, 2.43], [7.01, 2.88, 6.98], [4.07, 4.42, 2.83], [9.97, 2.89, 1.24], [3.25, 5.93, 0.58], [10.47, 9.32, 8.92], [5.37, 8.76, 4.49], [0.8, 5.31, 1.76], [7.8, 0.05, 4.76], [5.6, 5.93, 7.7], [3.5, 6.95, 6.21], [6.9, 8.91, 1.92], [3.86, 0.3, 5.11], [0.73, 0.02, 0.85], [7.08, 3.87, 1.62], [1.39, 4.71, 9.78], [0.79, 10.21, 5.41], [1.71, 4.47, 5.62], [5.1, 0.74, 8.08], [3.37, 9.52, 0.27], [2.68, 2.0, 7.23], [1.73, 1.82, 4.71], [4.95, 2.19, 1.34], [10.55, 7.41, 3.2], [7.96, 8.41, 9.35], [2.72, 6.53, 3.28], [3.33, 7.09, 8.96], [6.95, 5.77, 10.26], [9.35, 8.18, 0.97], [6.19, 2.13, 4.32], [5.75, 8.5, 7.18], [1.12, 7.26, 5.55], [8.8, 3.0, 3.83]], "Y": [[4.49, 5.79, 4.51], [7.19, 6.88, 6.42], [5.88, 10.35, 6.06], [6.44, 4.31, 8.77], [5.53, 5.65, 1.28], [0.91, 8.75, 7.1], [4.03, 2.19, 3.42], [10.53, 3.18, 5.16]]}}, "density": {"method": "The volume that VASP's r²SCAN+rVV10 gave after the learned potential's quench.", "known_error": "It was 4% from the measured density (root mean square) in 45 oxide glasses and dense films.", "g_per_cm3": 3.55}, "thermal_conductivity": {"method": "Calculated by the harmonic theory of Allen and Feldman, in r²SCAN+rVV10 without spin, by our plane-wave PAW DFT code. That relaxed the cell's atoms again at its volume, to 0.003 eV/Å, and found its force constants by perturbation theory, at 500 eV and Γ. They were interpolated to 4×4×4 wavevectors, with the long-ranged forces of the Born charges. A mode's diffusivity sums its couplings to the others by the heat flux, and we gave that sum's delta function a Gaussian's standard deviation of 1.4 meV, which is four spacings of the lower half of the modes. The modes have Bose–Einstein statistics, and the structure is frozen at every temperature. Anharmonicity, the long free paths of sound waves, any electrons' heat and a film's interfaces are left out.", "known_error": "It usually reads low, and it failed its check on films. For about 55 bulk oxide glasses at room temperature, it gave a median 0.8 of the measured value, and 0.65 to 1.1 for eight in ten. About a quarter of those were measured as diffusivities, which we multiplied by our own heat capacities. For 19 oxide and nitride films the median was 0.8 too, but that range was 0.5 to 1.6, and it predicted the changes between one laboratory's films no better than assuming none. In–Zn and In–Ga–Zn oxides read 0.45 to 0.75, and no oxide of Hf or Zr could be checked. Other temperatures are nearly unchecked, and the cold values can be much lower still, as Si₃N₄'s was at 100 K.", "at_300_k_w_per_m_k": 1.17, "along_x_y_and_z_at_300_k_w_per_m_k": [1.2, 1.09, 1.21], "by_temperature_w_per_m_k": {"100 K": 0.479, "150 K": 0.729, "200 K": 0.92, "250 K": 1.06, "300 K": 1.17, "400 K": 1.3, "500 K": 1.38, "600 K": 1.43}}, "dielectric_response": {"method": "Perturbation theory in r²SCAN+rVV10 by our DFT code, on a shifted 2×2×2 mesh, with the ions' part from the harmonic modes at Γ. One soft mode can dominate that part in a cell.", "known_error": "These weren't themselves checked against measurements. In 356 oxide cells both constants were a median 2% above those of a method in VASP, whose static constant erred by about 25% against measured oxides. That one was 1.6 to 1.8 times too high for five of nine films with much La or Zr, and only 0.4 to 0.6 of the four highest measured constants, those of Nb₂O₅, SrTa₂O₆, LaLuO₃ and a bismuth borate.", "electronic_dielectric_constant": 2.99, "static_dielectric_constant": 9.54, "mean_born_charges_e": {"Al": 2.72, "O": -1.93, "Y": 3.59}}, "run_times": ["r²SCAN+rVV10 relaxation, perturbation theory with a field and Allen–Feldman sums in our DFT code (100 atoms): 344 s on 16 vCPUs (AMD EPYC)."]}